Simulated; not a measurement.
{"formula": "SrCa7Mn8O21", "space_group": "P1", "property": "Bader charges", "method": {"name": "r²SCAN+U (U = 1.7 eV on Mn), with Bader's analysis of the density", "program": "our DFT code", "known_error": "In our tests on over 100 crystals, our DFT code's and VASP's mean charges of an element differed by 0.01 e in the median, and by about 0.3 e at most, in perchlorates, where our DFT code's match a calculation with all the electrons."}, "notes": ["Sites are numbered by element in the order of the structure's list, and are given only where an element's atoms differ by 0.05 e or more.", "A Bader charge is not an oxidation state: in a salt it's usually smaller, and in an alloy it also counts how the atoms share the space.", "Our own script averages the atoms' charges, and gives any maximum of the density on a bond between two like atoms of a non-metal or metalloid to those atoms.", "Electrons between the atoms, as in an electride, count as an atom's unless the density has a maximum there.", "The remaining notes are on the crystal's structure and ground state.", "r²SCAN+U can choose the wrong magnetic order, or give one to a crystal that really has none."], "caution": "The crystal's structure or ground state is in some doubt; see the notes after the results.", "values": {"mean_charges_e": {"Sr": 1.59, "Ca": 1.59, "Mn": 1.79, "O": -1.29}, "charges_of_unlike_sites_e": {"Mn1": 1.91, "Mn2": 1.73, "Mn3": 1.93, "Mn4": 1.71, "Mn5": 1.64, "Mn6": 1.77, "Mn7": 1.76, "Mn8": 1.88, "O1": -1.25, "O2": -1.27, "O3": -1.29, "O4": -1.28, "O5": -1.29, "O6": -1.28, "O7": -1.32, "O8": -1.33, "O9": -1.29, "O10": -1.28, "O11": -1.21, "O12": -1.29, "O13": -1.32, "O14": -1.3, "O15": -1.3, "O16": -1.29, "O17": -1.3, "O18": -1.27, "O19": -1.35, "O20": -1.3, "O21": -1.26}, "mean_basin_volumes_Å3": {"Sr": 15.6, "Ca": 11.7, "Mn": 8.7, "O": 12.9}}, "structure": {"cell": {"a": 7.513, "b": 7.508, "c": 7.771, "alpha": 89.99, "beta": 86.58, "gamma": 89.75}, "sites": [["Sr", "1a", -0.0028, 0.0006, 0.0042], ["Ca", "1a", 0.0312, 0.9949, 0.5205], ["Ca", "1a", 0.4874, 0.5007, 0.0287], ["Ca", "1a", 0.4854, 0.9728, 0.0181], ["Ca", "1a", 0.486, 0.4902, 0.516], ["Ca", "1a", 0.5004, 0.9635, 0.4942], ["Ca", "1a", 1.0037, 0.507, 1.0093], ["Ca", "1a", 0.9976, 0.5166, 0.5051], ["Mn", "1a", 0.2396, 0.2471, 0.2682], ["Mn", "1a", 0.2551, 0.7402, 0.2664], ["Mn", "1a", 0.2545, 0.7423, 0.7623], ["Mn", "1a", 0.2735, 0.2429, 0.7563], ["Mn", "1a", 0.7283, 0.2489, 0.7633], ["Mn", "1a", 0.7433, 0.7418, 0.2553], ["Mn", "1a", 0.7461, 0.2491, 0.2464], ["Mn", "1a", 0.7602, 0.747, 0.7488], ["O", "1a", 0.0073, 0.6984, 0.7726], ["O", "1a", 0.1904, 0.4992, 0.2379], ["O", "1a", 0.194, 0.2793, 0.5297], ["O", "1a", 0.239, 0.7207, 0.5107], ["O", "1a", 0.2191, 0.9946, 0.7403], ["O", "1a", 0.2999, 0.4938, 0.7924], ["O", "1a", 0.2486, 0.766, 0.0211], ["O", "1a", 0.2758, 0.2182, 0.0054], ["O", "1a", 0.2774, 0.9923, 0.2922], ["O", "1a", 0.4934, 0.2996, 0.2686], ["O", "1a", 0.5008, 0.697, 0.2744], ["O", "1a", 0.5098, 0.7858, 0.7449], ["O", "1a", 0.526, 0.2126, 0.6475], ["O", "1a", 0.6987, 0.9974, 0.228], ["O", "1a", 0.7463, 0.7196, 0.0122], ["O", "1a", 0.7365, 0.4898, 0.6949], ["O", "1a", 0.8058, 0.01, 0.7565], ["O", "1a", 0.8014, 0.4976, 0.2833], ["O", "1a", 0.796, 0.2864, 0.9857], ["O", "1a", 0.8083, 0.7843, 0.4806], ["O", "1a", 0.9879, 0.1895, 0.2816]], "relaxed_in": "r²SCAN+U (U = 1.7 eV on Mn)", "starting_structure": "a calculated one from the Materials Project"}, "ground_state": {"method": "r²SCAN+U", "program": "our DFT code", "energy_above_hull_meV_per_atom": 95, "magnetic_order": "ferromagnetic", "kind_of_order_is_decided_in_this_method": false}, "notes_on_the_results": {"notes": ["The remaining notes are on the crystal's structure and ground state.", "The magnetic order is undecided, since the lowest states are too close to rank with confidence.", "The crystal comes out as a metal with its U, which suits insulators: a U favours moments, and an order of charges or orbitals that would open a gap can be missed."]}, "run_times": {"this_property": ["Our DFT code, r²SCAN+U single point with Bader charges (37 atoms, 224 k-points, spin-polarised): 6.6 min on 16 vCPUs (AMD EPYC)."]}}